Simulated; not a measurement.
{"formula": "Bi2O2Te", "space_group": "I4/mmm", "property": "barrier to an ion's migration", "of": {"ion": "Bi", "charge": 3, "mechanism": "vacancy", "path": "the easiest"}, "method": {"name": "r²SCAN in a supercell, on paths from nudged elastic bands in the learned potential PET-MAD", "program": "The DFT code, with UPET 0.3.1 and ASE 3.30 for the paths"}, "notes": ["The barrier is the least energy, above the lowest form of one isolated vacancy, at which the hops that were found join into an endless path. The energy to make the vacancy, its binding to other defects, and zero-point motion are left out.", "The potential's own values and the size corrections come from structures that the learned potential PET-MAD relaxed and DFT didn't. The potential was trained on r²SCAN, and has no notion of charge.", "Each energy has its own size correction, for the strain between the defect and its periodic copies, which the potential finds in a cell of 270 atoms. By a sum over point charges, the charge's interaction with its copies makes the barrier too high by about 2.0 eV divided by the static permittivity, which wasn't calculated.", "The limiting hop is that of DFT's path, and needn't be the one that sets the potential's own barrier.", "Fixed settings of the search for hops, unless a run says otherwise: BFGS relaxes the defect's forms to 0.015 eV/Å or for 150 steps, whichever comes first. A band starts with 5 to 9 images between its ends, and has springs of 1 eV/Å² and the improved tangent. FIRE moves it to 0.3 eV/Å or for 25 steps, and then, with its top image climbing and looser limits for the others, to 0.04 eV/Å or for 80 steps. A band that passes a resting place is split there. A top image that hasn't settled is then moved on its own, by BFGS. A hop is given up if its ends relax to other places, if over 0.12 eV/Å is left on its top image, or if an atom jumps over 2.2 Å between images. In a larger cell BFGS relaxes each form and saddle to 0.01 eV/Å or for 110 steps, with a saddle kept from moving along its band. Any band still running 120 minutes into the search is stopped, and so is any relaxation at 180 minutes.", "Fixed settings of DFT's correction of a hop: it takes up to 10 quasi-Newton steps, which start from the potential's force constants and move no atom over 0.2 Å. They end once the next is predicted to change the energy by under 0.02 eV, or 0.06 after the last that is allowed, and that change is added. A saddle whose first forces reach 0.15 eV/Å (rms) is also tested by a step off it, if any step is left.", "The values leave out spin–orbit coupling.", "The remaining notes are on the crystal's structure and ground state.", "Without spin–orbit coupling, the gap in r²SCAN of a compound of Pb, Bi or Po can be far wider than the real one, as it is in PbTe and Bi₂Te₃.", "With spin–orbit coupling a gap in r²SCAN is usually too narrow, so it needn't be nearer the real one than the gap without."], "caution": "Some of these results are doubtful; see the notes after them.", "structure": {"cell": {"a": 3.989, "c": 12.79}, "sites": [["Bi", "4e", 0, 0, 0.3458], ["O", "4d", 0, 0.5, 0.25], ["Te", "2a", 0, 0, 0]], "relaxed_in": "r²SCAN", "starting_structure": "a calculated one from the Materials Project"}, "values": {"barrier_eV": 2.39, "path_crosses_the_crystal": "in the ab plane", "hops_calculated_in_DFT": [{"between": "two Bi sites", "length_Å": 3.74, "saddle_above_the_lowest_form_eV": 2.39}, {"between": "two Bi sites", "length_Å": 3.99, "direction": "along a", "saddle_above_the_lowest_form_eV": 2.41}], "neighbours_of_the_moving_ion": {"at_the_limiting_saddle": "2 O at 2.08 Å", "nearest_other_atom_there": "O at 2.84 Å", "nearest_O_there_had_they_not_moved": "1.60 Å", "nearest_O_when_it_is_on_its_lattice_site": "4 at 2.34 Å"}, "size_correction_in_the_barrier_eV": -0.09, "by_the_learned_potential_alone": {"barrier_eV": 2.34, "energies_along_the_limiting_hop_without_size_correction_eV": [0.0, 0.16, 0.9, 1.87, 2.51, 1.73, 0.72, 0.2, 0.0], "limiting_hop_bows_by_Å": 0.7}}, "ground_state": {"method": "r²SCAN", "program": "dft", "energy_above_hull_meV_per_atom": 0, "magnetic_order": "none"}, "notes_on_the_results": {"notes": ["The supercell has 45 atoms and repeats every 10.6 Å, with the crystal's lattice held. The vacancy is made by removing Bi³⁺, against a uniform background charge, so no polaron goes with it. The crystal's gap is too narrow to tell whether the vacancy keeps that charge, or passes some of it to the bands.", "The path that was followed crosses the crystal in the ab plane. With other hops, which only the potential followed here and puts no higher than the limiting one, a path crosses the crystal in all three directions.", "On the potential's vacancy and saddle, r²SCAN found forces of 0.26 eV/Å (rms). Relaxing them in r²SCAN moved atoms by up to 0.15 Å. That took 1 step for the vacancy and 3 steps for the saddle.", "Joining hops into one network in all three directions takes 2.48 eV without a size correction, by a calculation that rests partly on structures which only the potential relaxed.", "In the supercell the potential has 2.27 eV for the saddle that limits its own easiest path, and on the same structures, with no atom moved, a second potential, PET-OMat, has 2.19 eV.", "The search follows a limited number of forms and hops, and can miss a lower path. Of 5 candidate hops, 3 were followed to a saddle."]}, "run_times": {"this_property": ["The learned potential PET-MAD, relaxations and nudged elastic bands for a vacancy's hops (44 atoms, at least 3 paths, minima and saddles relaxed again with 269 atoms): 2.5 min on 16 vCPUs (Intel Xeon).", "The learned potential PET-MAD, finite-difference Hessian to precondition DFT's steps, 3 runs (44 atoms): 28 to 35 s each on 4 vCPUs (Intel Xeon), summing to 92 s.", "r²SCAN single point, 11 runs (44 atoms, 4 k-points, charged cell): 24 to 67 s each on 4 vCPUs (AMD EPYC), summing to 9.0 min.", "Together these used 82 vCPU-minutes."]}}